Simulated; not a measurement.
{"formula": "ZrNb2Ru3", "space_group": "P4/mmm", "property": "Bader charges", "method": {"name": "r²SCAN, with Bader's analysis of the density", "program": "our DFT code", "known_error": "In our tests on over 100 crystals, our DFT code's and VASP's mean charges of an element differed by 0.01 e in the median, and by about 0.3 e at most, in perchlorates, where our DFT code's match a calculation with all the electrons."}, "notes": ["Sites are numbered by element in the order of the structure's list, and are given only where an element's atoms differ by 0.05 e or more.", "A Bader charge is not an oxidation state: in a salt it's usually smaller, and in an alloy it also counts how the atoms share the space.", "Our own script averages the atoms' charges, and gives any maximum of the density on a bond between two like atoms of a non-metal or metalloid to those atoms.", "Electrons between the atoms, as in an electride, count as an atom's unless the density has a maximum there."], "caution": "The crystal's structure or ground state is in some doubt; see the notes after the results.", "values": {"mean_charges_e": {"Zr": 1.51, "Nb": 1.15, "Ru": -1.27}, "charges_of_unlike_sites_e": {"Ru1": -1.15, "Ru2": -1.34}, "mean_basin_volumes_Å3": {"Zr": 13.0, "Nb": 13.4, "Ru": 19.4}}, "structure": {"cell": {"a": 3.175, "c": 9.707}, "sites": [["Zr", "1a", 0, 0, 0], ["Nb", "2g", 0, 0, 0.3366], ["Ru", "1d", 0.5, 0.5, 0.5], ["Ru", "2h", 0.5, 0.5, 0.1766]], "relaxed_in": "r²SCAN", "starting_structure": "a calculated one from the Alexandria database"}, "ground_state": {"method": "r²SCAN", "program": "our DFT code", "energy_above_hull_meV_per_atom": 72, "magnetic_order": "ferromagnetic"}, "notes_on_the_results": {"notes": ["The remaining notes are on the crystal's structure and ground state.", "DFT often gives a metal weak moments that the real one lacks, so this one's may not be real.", "The ground state leaves out spin–orbit coupling, which is strong on Ru, and can change or remove the moments, and with them the order and any gap."]}, "run_times": {"this_property": ["Our DFT code, r²SCAN single point with Bader charges (6 atoms, 968 k-points, spin-polarised): 60 s on 4 vCPUs (AMD EPYC)."]}}